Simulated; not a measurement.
{"formula": "Ac2UO6", "space_group": "Immm", "property": "relaxed structure and formation energy", "method": {"name": "r²SCAN", "program": "dft", "known_error": "On compounds of Pa to Cm in our tests, with or without rVV10, it missed over 50 measured formation enthalpies by 0.07 to 0.08 eV per atom and 147 volumes by 2.2% on average."}, "notes": ["A learned potential took the relaxation's first steps, and DFT finished it. No distortion of lower symmetry was looked for, except any that an order of spins or orbitals brings, so the crystal may be unstable against one.", "The values with spin–orbit coupling rest on a further run, with no atom moved. All the others leave it out. With Pa to Cm we haven't tested the coupling's effect on the formation energy against measurement, and it can differ much between functionals and between programs.", "The hull is built from a list of measured and predicted phases of these elements, in the same method. Most of those were relaxed by a learned potential and then loosely by DFT, which in a few left the potential's cell as it was.", "In our tests the cohesive energies of Th to Cm missed by up to 1 eV per atom.", "A label such as O1 counts that element's sites, in the structure's order.", "The formation energy is relative to fcc Ac, α-U and O₂ molecules.", "Our list of phases has no other structure of this formula, so none was compared.", "Actinium and uranium have no stable isotopes, so this crystal is radioactive.", "Where empty 5f levels set the gap, that in r²SCAN can be far narrower than a hybrid functional's, and we haven't tested it against measurement.", "With spin–orbit coupling a gap in r²SCAN is usually too narrow, so it needn't be nearer the real one than the gap without."], "values": {"formation_energy_eV_per_atom": -3.62, "energy_above_hull_meV_per_atom": 0, "cohesive_energy_eV_per_atom": 6.9, "band_gap_eV": 1.9, "gap_is_direct": false, "least_direct_gap_eV": 1.98, "density_g_per_cm3": 9.58, "volume_Å3_per_atom": 15.18, "magnetic_order": "none", "formation_energy_with_spin_orbit_eV_per_atom": -3.639, "band_gap_with_spin_orbit_eV": 1.75, "least_direct_gap_with_spin_orbit_eV": 1.82, "dimensions_of_bonding": 3, "is_polar": false, "nearest_neighbours_Å": {"U–O": 2.14, "Ac–O": 2.52}, "neighbours": {"Ac": "8 O (2 at 2.52, 4 at 2.56 and 2 at 2.62 Å) [AcO₈ cube]", "U": "8 O (4 at 2.14 and 4 at 2.37 Å) [UO₈ cube]", "O1": "2 U at 2.37 Å and 2 Ac at 2.52 Å", "O2": "1 U at 2.14 Å and 3 Ac (2 at 2.56 and 1 at 2.62 Å)"}, "shortest_distances_of_other_pairs_Å": {"Ac–Ac": 3.83, "Ac–U": 3.97}, "lowest_mixture_of_other_formulas": [{"formula": "Ac3U2O10", "space_group": "P-1", "share_of_atoms": 0.741, "formation_energy_eV_per_atom": -3.658, "structure_is_by_analogy": true}, {"formula": "Ac6UO12", "space_group": "R-3", "share_of_atoms": 0.235, "formation_energy_eV_per_atom": -3.671, "structure_is_by_analogy": true}, {"formula": "O2", "space_group": "C2/m", "share_of_atoms": 0.025, "formation_energy_eV_per_atom": -0.028, "structure_is_from": "the Materials Project"}], "energy_above_that_mixture_meV_per_atom": -49}, "structure": {"cell": {"a": 4.047, "b": 5.732, "c": 11.775}, "sites": [["Ac", "4i", 0, 0, 0.3375], ["U", "2a", 0, 0, 0], ["O", "4h", 0, 0.2849, 0.5], ["O", "8l", 0, 0.2277, 0.1445]], "relaxed_in": "r²SCAN", "before_relaxation": {"source": "a calculated one from the Alexandria database", "space_group": "Immm", "cell": {"a": 4.064, "b": 5.75, "c": 11.817}, "sites": [["Ac", "4i", 0, 0, 0.3375], ["U", "2a", 0, 0, 0], ["O", "4h", 0, 0.2839, 0.5], ["O", "8l", 0, 0.2284, 0.1451]]}}, "notes_on_the_results": {"notes": ["Through its 8 O, Ac shares edges with 7 Ac and 5 U. Through its 8 O, U shares edges with 10 Ac and 2 U.", "The relaxed crystal is itself among the listed phases, one built by analogy with a form of La₂UO₆.", "No moments survive from a start with parallel spins.", "The band gap is indirect, from a point near k = (0.35, 0.49, 0) to the zone-boundary point k = (0.5, 0, 0.5). The least direct gap lies at a point near k = (0.45, 0.51, 0). Here k is in the reciprocal axes of the conventional cell."]}, "run_times": {"relaxation_and_ground_state": ["The learned potential PET-OMat, first guess at the structure, which DFT may not use (9 atoms): 8 s on 4 vCPUs (AMD EPYC).", "r²SCAN single point, 3 runs (9 atoms): from 7 s (48 k-points) to 27 s (64 k-points, spin-polarised) on 4 vCPUs, summing to 52 s.", "r²SCAN relaxation (9 atoms, 64 k-points, 9 steps): 55 s on 4 vCPUs (Intel Xeon).", "r²SCAN single point with band energies, 3 runs (9 atoms, 64 k-points): from 12 s (bands at 34 k-points) to 18 s (bands at 98 k-points) on 4 vCPUs (Intel Xeon), summing to 43 s.", "r²SCAN+SOC single point with band energies (9 atoms, 48 k-points, bands at 13 k-points): 53 s on 4 vCPUs (Intel Xeon).", "r²SCAN+SOC single point with band energies (9 atoms, 48 k-points, with a search for the band edges over many further k-points): 58 s on 16 vCPUs (AMD EPYC).", "Together these used 30 vCPU-minutes."]}}